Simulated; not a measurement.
{"formula": "ZrTiSnO6", "space_group": "P4_2nm", "property": "Pockels effect", "method": {"name": "r²SCAN perturbation theory for χ⁽²⁾, the Raman tensors, the Born charges and the vibrations at Γ, in a clamped cell at 0 K and at low optical frequency", "program": "The DFT code, with our own scripts for combining those by Veithen, Gonze and Ghosez's formula", "known_error": "In our tests on ten bulk crystals with gaps over 1.5 eV in r²SCAN, a main entry was typically 16% from the measured one and 0.6 to 1.3 times it, but three or four times off against films of AlN and GaN, and other entries were rougher."}, "notes": ["r is in Voigt's notation, with x, y and z along a, b and c. Symmetry gives the entries that aren't listed, and all change sign in the inverted crystal.", "Each largest value is over all polarisations of the light and directions of the field. The field's sense, which isn't given, is the one that makes r positive, and its parts' signs follow that.", "A field E changes the refractive index n by −n³rE/2.", "Where a cation has a lone pair, as Pb, Bi and Sn can, r²SCAN can greatly overstate the polar distortion, as it did in PbTiO₃ and Sn₂P₂S₆.", "The values leave out spin–orbit coupling.", "The remaining notes are on the crystal's structure and ground state.", "The gap in r²SCAN is typically 20 to 30% too narrow, by our tests."], "values": {"largest_r_pm_per_V": 3.54, "largest_n3r_pm_per_V": 42.8, "largest_n3r_over_the_permittivity_along_the_field_pm_per_V": 1.24, "of_the_largest_r": {"light_polarised": "at θ = 40° from z, at any φ", "field": "at θ = 35° from z and at the light's φ", "electrons_part_pm_per_V": 0.49, "ions_part_pm_per_V": 3.05, "clamped_permittivity_along_the_field": 35.9, "vibrations_that_give_most": [{"frequency_cm-1": 313, "part_pm_per_V": 1.29, "kinetic_energy": "53% on O and 35% on Sn"}, {"frequency_cm-1": 266, "part_pm_per_V": 0.9, "kinetic_energy": "54% on Zr, 20% on O and 18% on Sn"}, {"frequency_cm-1": 195, "part_pm_per_V": 0.8, "kinetic_energy": "56% on O and 37% on Zr"}]}, "of_the_largest_n3r": {"light_polarised": "at θ = 31° from z, at any φ", "field": "at θ = 32° from z and at the light's φ", "refractive_index": 2.304, "r_pm_per_V": 3.5, "electrons_part_pm_per_V": 0.43, "ions_part_pm_per_V": 3.08, "vibrations_that_give_most": [{"frequency_cm-1": 313, "part_pm_per_V": 1.48, "kinetic_energy": "53% on O and 35% on Sn"}, {"frequency_cm-1": 266, "part_pm_per_V": 0.87, "kinetic_energy": "54% on Zr, 20% on O and 18% on Sn"}]}, "of_the_largest_n3r_over_the_permittivity": {"light_polarised": "at θ = 27° from z, at any φ", "field": "at θ = 19° from z and at the light's φ", "refractive_index": 2.314, "r_pm_per_V": 3.39, "electrons_part_pm_per_V": 0.34, "ions_part_pm_per_V": 3.05, "clamped_permittivity_along_the_field": 33.8, "vibrations_that_give_most": [{"frequency_cm-1": 313, "part_pm_per_V": 1.73, "kinetic_energy": "53% on O and 35% on Sn"}, {"frequency_cm-1": 266, "part_pm_per_V": 0.94, "kinetic_energy": "54% on Zr, 20% on O and 18% on Sn"}]}, "r_pm_per_V": {"r33": -3.13, "r13": -2.58, "r51": -2.07}, "electrons_parts_pm_per_V": {"r33": -0.18, "r13": -0.49, "r51": -0.43}, "ions_parts_pm_per_V": {"r33": -2.95, "r13": -2.09, "r51": -1.63}, "refractive_indices_for_light_polarised": {"across c": 2.206, "along c": 2.344}}, "structure": {"cell": {"a": 4.747, "c": 9.418}, "sites": [["Zr", "2a", 0, 0, 0], ["Ti", "2a", 0, 0, 0.3313], ["Sn", "2a", 0, 0, 0.6669], ["O", "4c", 0.1888, 0.1888, 0.4948], ["O", "4c", 0.1922, 0.1922, 0.1763], ["O", "4c", 0.2048, 0.2048, 0.8312]], "relaxed_in": "r²SCAN", "starting_structure": "a calculated one from the Alexandria database"}, "ground_state": {"method": "r²SCAN", "program": "dft", "energy_above_hull_meV_per_atom": 62, "magnetic_order": "none"}, "notes_on_the_results": {"notes": ["The electrons' response keeps r²SCAN's own gap, which is about 2.5 eV on its k-mesh, though a mesh can miss the band edges. The cell is clamped, as above its acoustic resonances, so the part that a piezoelectric strain adds is left out."]}, "run_times": {"this_property": ["r²SCAN DFPT Raman tensors and χ⁽²⁾ with their ground state (18 atoms, 75 k-points, further k-points of its own for the field's response): 53 s on 16 vCPUs (Intel Xeon).", "r²SCAN DFPT Γ-point phonons, permittivity and Born charges with their ground state (18 atoms, 64 k-points, further k-points of its own for the field's response): 75 s on 16 vCPUs (Intel Xeon).", "Together these used 34 vCPU-minutes."]}}